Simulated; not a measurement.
{"formula": "RbAu2Tl2", "space_group": "C2/m", "property": "optical response and colour of a metal", "method": {"name": "r²SCAN", "program": "dft", "known_error": "In our tests on 21 metals, its reflectance near 633 nm missed the measured one by 4 percentage points in the median, but by 19 to 28 in copper, TiN and AuAl₂, and in an earlier test by 38 in VN."}, "notes": ["The spectrum is that of independent particles, without local fields or spin–orbit coupling. The free electrons' damping isn't calculated, but taken as 0.1 eV. The transitions between bands are smeared by 0.1 eV, and their lifetimes, which would smooth peaks and dips, are left out.", "A reflectance is a flat surface's at normal incidence, and the colour is that of its mirror reflection in daylight. They and ε are means over polarisations. The film is free-standing and has that mean ε, and the sunlight is AM1.5G. The sphere is far smaller than the wavelength, and a value for a range is a mean over photon energy. The dip is the lowest clear local minimum from 390 to 750 nm, and its place is only rough.", "r²SCAN puts the filled d bands of Au too high, so any transitions from them begin too low, in a true metal by some tenths of an eV.", "The lowest plasmon is taken as the first energy at which ε₁ rises through zero with an ε₂ under 2, or under 5 if that zero is sharp. The strongest peak of energy loss can lie far higher."], "caution": "The crystal's structure or ground state is in some doubt; see the notes after the results.", "structure": {"cell": {"a": 12.175, "b": 4.72, "c": 5.466, "beta": 108.26}, "sites": [["Rb", "2a", 0, 0, 0], ["Au", "4i", 0.2562, 0, 0.8555], ["Tl", "4i", 0.3545, 0, 0.4312]], "relaxed_in": "r²SCAN", "starting_structure": "a guess, made by putting other elements into another crystal's structure, and relaxing or resizing it with learned potentials"}, "values": {"unscreened_plasma_energy_of_free_electrons_eV": 3.79, "least_unscreened_plasma_energy_over_polarisations_eV": 2.9, "polarisation_of_plasmon_and_onset": "in the direction in which the crystal conducts best", "lowest_plasmon_eV": 6.76, "interband_onset_eV": null, "reflectance_percent": {"450 nm": 48, "550 nm": 47, "633 nm": 55, "650 nm": 55}, "permittivity_at_633_nm": {"ε1": -4.2, "ε2": 14}, "dip_in_reflectance": {"wavelength_nm": 500, "reflectance_percent": 44}, "interband_ε2": {"0.5 eV": 29, "0.75 eV": 34, "1 eV": 26, "1.25 eV": 20, "1.5 eV": 17, "2 eV": 14, "3 eV": 9.1, "5 eV": 4.0}, "plasmonic_quality_−ε1/ε2_at_633_nm": 0.29, "colour_CIELAB": {"L*": 75, "a*": 7, "b*": 1, "C*": 7}, "sunlight_absorbed_by_an_opaque_piece_percent": 45, "daylight_through_a_10_nm_film_percent": 36, "width_of_hyperbolic_range_eV": 0.0, "absorption_of_a_small_sphere_in_water_um2_per_um3": {"400 to 700 nm": 22, "700 to 1350 nm": 7.1}, "mean_interband_ε2_from_800_to_2500_nm": 26}, "ground_state": {"method": "r²SCAN", "program": "dft", "energy_above_hull_meV_per_atom": 0, "magnetic_order": "none"}, "notes_on_the_results": {"notes": ["The free electrons' plasma energy is 3.79 eV (4.4 along b, 3.9 along c and 2.9 perpendicular to the bc plane). The plasmon is given for light polarised in the direction in which the crystal conducts best. That polarisation's ε₁ first rises through zero at 2.46 eV, but with an ε₂ of 9.4 that is too damped to count as a plasmon. The lowest zero that is sharp, or has little loss, is the plasmon at 6.76 eV.", "Up to 8 eV, the mean ε₂ of the transitions between bands has a local peak of 35 at 0.7 eV. For light polarised in the direction in which the crystal conducts best, the ε₂ of the transitions between bands is already over 1 at 0.3 eV, the lowest energy that is looked at, so no onset is given. A clear window, in which it stays under 1 just above the plasmon, is looked for only where the plasmon lies under 5 eV.", "At 633 nm, depending on the polarisation, the reflectance runs from 50 to 59%, a contrast of 10 points by the unrounded values.", "The absorption of a small sphere of it in water has no strong, clear peak between 0.5 and 5 eV, but rises to 110 μm² per μm³ by 5 eV. The sphere's plasmon needs ε₁ near −3.5 and a small ε₂.", "From 6.18 eV to 8 eV, the highest that is looked at, ε₁ is negative for one polarisation and positive for another, and that is the widest of several such stretches. But to count as hyperbolic it has to be larger in size than ε₂ in both, and no such range is 0.05 eV wide. Within that stretch it comes nearest at 6.48 eV, where ε is −0.95 + 1.8i perpendicular to the ab plane and 0.40 + 2.6i along a.", "The remaining notes are on the crystal's structure and ground state.", "Learned potentials relaxed some other structures of this formula and put them higher, and DFT didn't calculate them, so one may still be lower."]}, "run_times": {"this_property": ["r²SCAN single point with independent-particle optics (5 atoms, 420 k-points, 210-point k-mesh for the optics, 79 bands, k·p interpolation between the k-points): 36 s on 4 vCPUs (AMD EPYC)."]}}